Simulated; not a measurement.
{"formula": "FrSbS2", "space_group": "C2/c", "property": "refractive index and optical absorption", "method": {"name": "r²SCAN+rVV10 by independent particles, moved to HSE06's gap, without excitons, local fields, phonons or spin–orbit coupling", "program": "dft", "known_error": "In our tests on 54 crystals with direct gaps over 1.2 eV, it missed the refractive index measured below the gap by 3% on average, while Abbe numbers were about a quarter too high, and absorption near the edge was often only half the measured."}, "notes": ["If p, d or f levels of Sb form a band edge, spin–orbit coupling mixes them, which can brighten a weak or forbidden transition, though not one that parity forbids, and can shrink the spread between polarisations.", "The onsets share the error of HSE06's gap. In our tests on 150 semiconductors to which it gave 1 to 4 eV, HSE06 missed the measured gap by 0.3 eV on average, and was up to about 1 eV too narrow in ionic ones.", "Coordinates of k are in the reciprocal axes of the conventional cell.", "The remaining notes are on the crystal's structure and ground state.", "Nearly all the compounds of Fr from which the hull is built are copies of like elements' compounds, so a missing competing phase is likelier than usual.", "The gap in r²SCAN+rVV10 is typically 20 to 30% too narrow, by our tests."], "structure": {"cell": {"a": 9.201, "b": 10.708, "c": 6.815, "beta": 117.99}, "sites": [["Fr", "4e", 0, 0.1586, 0.25], ["Sb", "4e", 0, 0.5779, 0.25], ["S", "8f", 0.1907, 0.4402, 0.2024]], "relaxed_in": "r²SCAN+rVV10", "starting_structure": "a guess, made by putting other elements into another crystal's structure, with its cell estimated from like compounds, by learned potentials and a fit to DFT's volumes"}, "values": {"refractive_index_at_long_wavelengths": 2.23, "electronic_permittivity": 4.97, "refractive_index_at_589_nm": 2.39, "refractive_index_at_589_nm_by_polarisation": {"along b": 2.08, "at 10° from a": 2.3, "at 18° from c": 2.76}, "birefringence_at_long_wavelengths": 0.499, "birefringence_at_589_nm": 0.677, "abbe_number": null, "onset_of_direct_absorption_at_1_per_μm_eV": 2.8, "onset_above_band_gap_eV": 0.2, "onset_of_direct_absorption_at_10_per_μm_eV": 3.21, "direct_absorption_at_589_nm_per_μm": 0, "efficiency_of_an_ideal_solar_cell_0.5_μm_thick_by_direct_absorption_percent": 7.4}, "ground_state": {"method": "r²SCAN+rVV10", "program": "dft", "energy_above_hull_meV_per_atom": 31, "magnetic_order": "none"}, "notes_on_the_results": {"notes": ["Every transition is moved up by 0.58 eV, which makes the least direct gap 2.60 eV, as in HSE06. That is also its band gap.", "The transition across r²SCAN+rVV10's least direct gap, at the zone-boundary point k = (0, 1, 0), is forbidden or nearly so: its Kane energy 2|p|²/m is under 0.01 eV. The first transition at that point whose mean Kane energy is 1 eV or more lies 0.74 eV higher.", "Some polarisation reaches 1 per μm at 2.68 eV, and at 3.08 eV all of them do, a spread of 0.40 eV. The first polarisation lies at 31° from c and the last at 51° from a, 83° apart.", "Up to 10 eV, the mean ε₂, smoothed by 0.1 eV, has peaks of 6.8 at 4.1 eV, 6.1 at 5.2 eV and 6.8 at 6.6 eV.", "The mean index rises by 0.1685 from 656 to 486 nm, for an Abbe number of 8.3, which doesn't count, since the crystal absorbs at or near those wavelengths.", "Sunlight (AM1.5G) offers 5.1 mA/cm² above the band gap of 2.60 eV, of which a film 500 nm thick on a mirror, with no reflection at its front, absorbs 3.5. With only the radiative loss of a perfect absorber with that gap, a film's efficiency would be 7.4%.", "The remaining notes are on the crystal's structure and ground state.", "The crystal lies 31 meV per atom above another structure of this formula, one built by analogy with a form of CsSbS₂, in space group P2_1/c."]}, "run_times": {"this_property": ["HSE06 single point with band energies (8 atoms, 36 k-points, bands at 4 k-points): 21 s on 16 vCPUs (Intel Xeon).", "r²SCAN+rVV10 single point with independent-particle optics, 2 runs (8 atoms, 60 k-points): 54 s (1 k-point for the optics, 18 empty bands) and 30 min (51 empty bands, k·p interpolation between the k-points) on 4 vCPUs (Intel Xeon).", "Together these used 2.1 vCPU-hours."]}}